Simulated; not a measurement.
{"formula": "ScOs2", "space_group": "P6_3/mmc", "property": "formation and cohesive energy", "units": {"formation energy": "eV per atom", "cohesive energy": "eV per atom"}, "notes": ["These energies are for 0 K, without zero-point motion, and without spin–orbit coupling unless their method names it.", "The starting structure is a calculated one from the Materials Project, with 12 atoms in the primitive cell.", "Each ground state has the lowest of a few collinear magnetic orders, which needn't be the real crystal's.", "A method without structure_from relaxed the crystal itself. Its time sums all of its runs on this crystal, with any search of magnetic orders. A method with structure_from starts from that ground state, whose runs its time leaves out, and so does one with relaxed_again_from, which then relaxes the crystal by its own method. Runs on elements and free atoms, which many crystals share, are mostly left out too. Machines differ, so like runs' times can differ severalfold. K-points are counted before symmetry."], "calculated": {"learned potentials": [{"method": "MACE-MPA-0 (a learned potential that was trained on PBE), at its own relaxed structure and not DFT's", "program": "UPET 0.3.1; MACE 0.3.16; ASE 3.30", "values": {"formation energy": -0.387}, "vCPU_hours": 0.29, "longest_run": "The learned potentials MACE-MPA-0, PET-MAD, PET-OMat and PET-OMATPES, relaxation in each (24 atoms): 34 s on 4 vCPUs (AMD EPYC)", "time_is_shared_with": ["PET-MAD", "PET-OMATPES", "PET-OMat"]}, {"method": "PET-MAD (a learned potential that was trained on r²SCAN), at its own relaxed structure and not DFT's", "program": "UPET 0.3.1; MACE 0.3.16; ASE 3.30", "values": {"formation energy": -0.438}, "vCPU_hours": 0.29, "longest_run": "The learned potentials MACE-MPA-0, PET-MAD, PET-OMat and PET-OMATPES, relaxation in each (24 atoms): 34 s on 4 vCPUs (AMD EPYC)", "time_is_shared_with": ["PET-OMATPES", "PET-OMat", "MACE-MPA-0"]}, {"method": "PET-OMat (a learned potential that was trained on PBE), at its own relaxed structure and not DFT's", "program": "UPET 0.3.1; MACE 0.3.16; ASE 3.30", "values": {"formation energy": -0.393}, "vCPU_hours": 0.29, "longest_run": "The learned potentials MACE-MPA-0, PET-MAD, PET-OMat and PET-OMATPES, relaxation in each (24 atoms): 34 s on 4 vCPUs (AMD EPYC)", "time_is_shared_with": ["PET-MAD", "PET-OMATPES", "MACE-MPA-0"]}, {"method": "PET-OMATPES (a learned potential that was trained on r²SCAN), at its own relaxed structure and not DFT's", "program": "UPET 0.3.1; MACE 0.3.16; ASE 3.30", "values": {"formation energy": -0.438}, "vCPU_hours": 0.29, "longest_run": "The learned potentials MACE-MPA-0, PET-MAD, PET-OMat and PET-OMATPES, relaxation in each (24 atoms): 34 s on 4 vCPUs (AMD EPYC)", "time_is_shared_with": ["PET-MAD", "PET-OMat", "MACE-MPA-0"]}], "the local density approximation": [{"method": "LDA", "program": "our DFT code", "notes": ["Its PAW files were made for PBE, and in tests two programs' LDA formation energies typically differed by 0.01 eV per atom, and by 0.02 in oxides."], "values": {"formation energy": -0.367}, "magnetic_order": "none", "vCPU_hours": 0.18, "longest_run": "Our DFT code, LDA single point (12 atoms, 245 k-points, spin-polarised, light settings): 18 s on 4 vCPUs (AMD EPYC)"}], "GGAs": [{"method": "AM05", "program": "VASP 6.6.1", "values": {"formation energy": -0.323}, "magnetic_order": "none"}, {"method": "BLYP", "program": "our DFT code", "values": {"formation energy": -0.503}, "magnetic_order": "none", "vCPU_hours": 0.4, "longest_run": "Our DFT code, BLYP single point (12 atoms, 196 k-points, spin-polarised, light settings): 32 s on 4 vCPUs (AMD EPYC)"}, {"method": "PBE", "program": "VASP 6.6.1", "values": {"formation energy": -0.382}, "magnetic_order": "none"}, {"method": "PBE", "program": "our DFT code", "values": {"formation energy": -0.377}, "magnetic_order": "none", "vCPU_hours": 0.39, "longest_run": "Our DFT code, PBE single point (12 atoms, 196 k-points, spin-polarised, light settings): 26 s on 4 vCPUs (AMD EPYC)"}, {"method": "PBEsol", "program": "our DFT code", "values": {"formation energy": -0.352}, "magnetic_order": "none", "vCPU_hours": 0.57, "longest_run": "Our DFT code, PBEsol single point (12 atoms, 245 k-points, spin-polarised, light settings): 36 s on 16 vCPUs (Intel Xeon)"}, {"method": "PBEsol", "program": "VASP 6.6.1", "values": {"formation energy": -0.358}, "magnetic_order": "none"}, {"method": "revPBE", "program": "our DFT code", "values": {"formation energy": -0.376}, "magnetic_order": "none", "vCPU_hours": 0.65, "longest_run": "Our DFT code, revPBE single point (24 atoms, 96 k-points, spin-polarised, light settings): 42 s on 16 vCPUs (Intel Xeon)", "notes_on_the_results": {"notes": ["Its formation energy is from hcp Sc (space group P6_3/mmc, ferromagnetic in revPBE, unlike the real metal) and hcp Os (space group P6_3/mmc)."]}}, {"method": "RPBE", "program": "our DFT code", "values": {"formation energy": -0.375}, "magnetic_order": "none", "vCPU_hours": 0.86, "longest_run": "Our DFT code, RPBE single point (24 atoms, 96 k-points, spin-polarised, light settings): 73 s on 16 vCPUs (Intel Xeon)", "notes_on_the_results": {"notes": ["Its formation energy is from hcp Sc (space group P6_3/mmc, ferromagnetic in RPBE, unlike the real metal) and hcp Os (space group P6_3/mmc)."]}}], "GGAs with dispersion forces": [{"method": "BEEF-vdW", "program": "VASP 6.6.1", "values": {"formation energy": -0.362}, "magnetic_order": "none", "notes_on_the_results": {"notes": ["Its formation energy is from hcp Sc (space group P6_3/mmc, ferromagnetic in BEEF-vdW, unlike the real metal) and hcp Os (space group P6_3/mmc)."]}}, {"method": "optB86b-vdW", "program": "VASP 6.6.1", "values": {"formation energy": -0.382}, "magnetic_order": "none"}, {"method": "optB88-vdW", "program": "VASP 6.6.1", "values": {"formation energy": -0.432}, "magnetic_order": "none"}, {"method": "PBE+D3", "program": "our DFT code", "values": {"formation energy": -0.368}, "magnetic_order": "none", "vCPU_hours": 0.67, "longest_run": "Our DFT code, PBE+D3 single point (12 atoms, 245 k-points, spin-polarised, light settings): 37 s on 16 vCPUs (Intel Xeon)"}, {"method": "rev-vdW-DF2", "program": "VASP 6.6.1", "values": {"formation energy": -0.38}, "magnetic_order": "none"}, {"method": "revPBE+D3", "program": "our DFT code", "values": {"formation energy": -0.36}, "magnetic_order": "none", "vCPU_hours": 0.4, "longest_run": "Our DFT code, revPBE+D3 single point (12 atoms, 245 k-points, spin-polarised, light settings): 20 s on 4 vCPUs (AMD EPYC)"}, {"method": "rVV10", "program": "VASP 6.6.1", "values": {"formation energy": -0.37}, "magnetic_order": "none"}, {"method": "vdW-DF-cx", "program": "VASP 6.6.1", "values": {"formation energy": -0.362}, "magnetic_order": "none"}, {"method": "vdW-DF2", "program": "VASP 6.6.1", "values": {"formation energy": -0.47}, "magnetic_order": "none"}, {"method": "vdW-DF3-opt2", "program": "VASP 6.6.1", "values": {"formation energy": -0.379}, "magnetic_order": "none"}, {"method": "BEEF-vdW, with its ensemble's spread", "program": "VASP 6.6.1", "relaxed_again_from": "r²SCAN", "uncertainty_of_the_calculation": {"formation energy": 0.12}, "values": {"formation energy": -0.362}}], "meta-GGAs": [{"method": "LAK", "program": "VASP 6.6.1", "values": {"formation energy": -0.457}, "magnetic_order": "ferromagnetic, undecided", "notes_on_the_results": {"notes": ["Its formation energy is from hcp Sc (space group P6_3/mmc, ferromagnetic in LAK, unlike the real metal) and hcp Os (space group P6_3/mmc)."]}}, {"method": "MS2", "program": "VASP 6.6.1", "values": {"formation energy": -0.342}, "magnetic_order": "none", "notes_on_the_results": {"notes": ["Its formation energy is from hcp Sc (space group P6_3/mmc, ferromagnetic in MS2, unlike the real metal) and hcp Os (space group P6_3/mmc)."]}}, {"method": "revTPSS", "program": "VASP 6.6.1", "notes": ["In our tests this functional took one or more elements, which it isn't run on, to energies that seem too low by over 0.1 eV per atom. A compound could do the same."], "values": {"formation energy": -0.316}, "magnetic_order": "none"}, {"method": "r²SCAN", "program": "our DFT code", "values": {"formation energy": -0.421, "cohesive energy": 7.18}, "magnetic_order": "none", "vCPU_hours": 0.9, "longest_run": "Our DFT code, r²SCAN single point (12 atoms, 196 k-points, spin-polarised, light settings): 40 s on 4 vCPUs (AMD EPYC)"}, {"method": "r²SCAN", "program": "VASP 6.6.1", "values": {"formation energy": -0.426, "cohesive energy": 7.12}, "magnetic_order": "none"}, {"method": "r²SCAN", "program": "ABINIT 10.8.3", "values": {"formation energy": -0.436}, "magnetic_order": "none"}, {"method": "r²SCAN+D3", "program": "our DFT code", "values": {"formation energy": -0.419}, "magnetic_order": "none", "vCPU_hours": 0.66, "longest_run": "Our DFT code, r²SCAN+D3 single point (24 atoms, 120 k-points, spin-polarised, light settings): 33 s on 16 vCPUs (AMD EPYC)", "notes_on_the_results": {"notes": ["Its formation energy is from hcp Sc (space group P6_3/mmc, ferromagnetic in r²SCAN+D3, unlike the real metal; the moments lower it by about 40 meV per atom) and hcp Os (space group P6_3/mmc)."]}}, {"method": "r²SCAN+D4", "program": "our DFT code", "values": {"formation energy": -0.421}, "magnetic_order": "none", "vCPU_hours": 0.98, "longest_run": "Our DFT code, r²SCAN+D4 single point (12 atoms, 196 k-points, spin-polarised, light settings): 61 s on 16 vCPUs (Intel Xeon)", "notes_on_the_results": {"notes": ["Its formation energy is from hcp Sc (space group P6_3/mmc, ferromagnetic in r²SCAN+D4, unlike the real metal; the moments lower it by about 40 meV per atom) and hcp Os (space group P6_3/mmc)."]}}, {"method": "r²SCAN+rVV10", "program": "our DFT code", "values": {"formation energy": -0.394, "cohesive energy": 7.53}, "magnetic_order": "none", "vCPU_hours": 0.88, "longest_run": "Our DFT code, r²SCAN+rVV10 single point (24 atoms, 120 k-points, spin-polarised, light settings): 32 s on 16 vCPUs (AMD EPYC)", "notes_on_the_results": {"notes": ["Its formation energy is from hcp Sc (space group P6_3/mmc, ferromagnetic in r²SCAN+rVV10, unlike the real metal; the moments lower it by about 40 meV per atom) and hcp Os (space group P6_3/mmc)."]}}, {"method": "SCAN", "program": "VASP 6.6.1", "values": {"formation energy": -0.527}, "magnetic_order": "none", "notes_on_the_results": {"notes": ["Its formation energy is from hcp Sc (space group P6_3/mmc, ferromagnetic in SCAN, unlike the real metal) and hcp Os (space group P6_3/mmc)."]}}, {"method": "r²SCAN+rVV10, corrected for spin–orbit coupling", "program": "our DFT code", "structure_from": "r²SCAN+rVV10", "spin_orbit_shift_from": {"formation energy": "r²SCAN+rVV10+SOC in our DFT code", "cohesive energy": "r²SCAN+rVV10+SOC in our DFT code"}, "values": {"formation energy": -0.42, "cohesive energy": 7.33}, "vCPU_hours": 0.19, "longest_run": "Our DFT code, r²SCAN+rVV10+SOC single point with density of states (12 atoms, 144 k-points, 1,152-point k-mesh for the density of states): 42 s on 16 vCPUs (Intel Xeon)", "notes_on_the_results": {"notes": ["Its formation energy is from hcp Sc (space group P6_3/mmc, ferromagnetic in r²SCAN+rVV10, unlike the real metal; the moments lower it by about 40 meV per atom) and hcp Os (space group P6_3/mmc)."]}}, {"method": "r²SCAN, corrected for spin–orbit coupling", "program": "our DFT code", "structure_from": "r²SCAN", "spin_orbit_shift_from": {"formation energy": "r²SCAN+SOC in our DFT code", "cohesive energy": "r²SCAN+SOC in our DFT code"}, "values": {"formation energy": -0.448, "cohesive energy": 6.98}, "vCPU_hours": 0.13, "longest_run": "Our DFT code, r²SCAN+SOC single point with density of states (12 atoms, 144 k-points, 1,152-point k-mesh for the density of states): 30 s on 16 vCPUs (AMD EPYC)"}], "hybrid functionals": [{"method": "B3LYP", "program": "our DFT code", "values": {"formation energy": -0.52}, "magnetic_order": "ferromagnetic", "vCPU_hours": 6.6, "longest_run": "Our DFT code, B3LYP relaxation (12 atoms, 75 k-points, spin-polarised, 6 steps): 7.6 min on 16 vCPUs (AMD EPYC)", "notes_on_the_results": {"notes": ["Its formation energy is from hcp Sc (space group P6_3/mmc, ferromagnetic in the lowest state that our search found in B3LYP, unlike the real metal) and hcp Os (space group P6_3/mmc)."]}}, {"method": "HSE06", "program": "our DFT code", "values": {"formation energy": -0.386}, "magnetic_order": "ferromagnetic", "vCPU_hours": 6.5, "longest_run": "Our DFT code, HSE06 relaxation (12 atoms, 75 k-points, spin-polarised, 7 steps): 7.1 min on 16 vCPUs (AMD EPYC)", "notes_on_the_results": {"notes": ["Its formation energy is from hcp Sc (space group P6_3/mmc, ferromagnetic in the lowest state that our search found in HSE06, unlike the real metal; the moments lower it by about 60 meV per atom) and hcp Os (space group P6_3/mmc)."]}}, {"method": "HSE06", "program": "VASP 6.6.1", "values": {"formation energy": -0.389}, "magnetic_order": "none", "notes_on_the_results": {"notes": ["Its formation energy is from hcp Sc (space group P6_3/mmc, ferromagnetic in the lowest state that our search found in HSE06, unlike the real metal; the moments lower it by about 60 meV per atom) and hcp Os (space group P6_3/mmc)."]}}, {"method": "HSE06+D3", "program": "our DFT code", "values": {"formation energy": -0.376}, "magnetic_order": "ferromagnetic", "vCPU_hours": 6.3, "longest_run": "Our DFT code, HSE06+D3 relaxation (12 atoms, 75 k-points, spin-polarised, 7 steps): 11 min on 16 vCPUs (AMD EPYC)", "notes_on_the_results": {"notes": ["Its formation energy is from hcp Sc (space group P6_3/mmc, ferromagnetic in the lowest state that our search found in HSE06+D3, unlike the real metal; the moments lower it by about 60 meV per atom) and hcp Os (space group P6_3/mmc)."]}}, {"method": "HSEsol", "program": "our DFT code", "values": {"formation energy": -0.377}, "magnetic_order": "ferromagnetic", "vCPU_hours": 11, "longest_run": "Our DFT code, HSEsol relaxation (12 atoms, 75 k-points, spin-polarised, 8 steps): 23 min on 16 vCPUs (Intel Xeon)", "notes_on_the_results": {"notes": ["Its formation energy is from hcp Sc (space group P6_3/mmc, ferromagnetic in the lowest state that our search found in HSEsol, unlike the real metal) and hcp Os (space group P6_3/mmc)."]}}, {"method": "PBE0", "program": "our DFT code", "values": {"formation energy": -0.382}, "magnetic_order": "ferromagnetic", "vCPU_hours": 5.6, "longest_run": "Our DFT code, PBE0 relaxation (12 atoms, 75 k-points, spin-polarised, 5 steps): 7.4 min on 16 vCPUs (AMD EPYC)", "notes_on_the_results": {"notes": ["Its formation energy is from hcp Sc (space group P6_3/mmc, ferromagnetic in the lowest state that our search found in PBE0, unlike the real metal) and hcp Os (space group P6_3/mmc)."]}}, {"method": "r²SCAN0", "program": "our DFT code", "values": {"formation energy": -0.432}, "magnetic_order": "ferromagnetic", "vCPU_hours": 11, "longest_run": "Our DFT code, r²SCAN0 relaxation (12 atoms, 75 k-points, 8 steps): 14 min on 16 vCPUs (Intel Xeon)", "notes_on_the_results": {"notes": ["Its formation energy is from hcp Sc (space group P6_3/mmc, ferromagnetic in the lowest state that our search found in r²SCAN0, unlike the real metal) and hcp Os (space group P6_3/mmc)."]}}, {"method": "r²SCANh", "program": "our DFT code", "values": {"formation energy": -0.423}, "magnetic_order": "ferromagnetic", "vCPU_hours": 4.9, "longest_run": "Our DFT code, r²SCANh relaxation (12 atoms, 75 k-points, spin-polarised, 5 steps): 6.0 min on 16 vCPUs (AMD EPYC)", "notes_on_the_results": {"notes": ["Its formation energy is from hcp Sc (space group P6_3/mmc, ferromagnetic in the lowest state that our search found in r²SCANh, unlike the real metal; the moments lower it by about 75 meV per atom) and hcp Os (space group P6_3/mmc)."]}}, {"method": "HSE06, corrected for spin–orbit coupling", "program": "our DFT code", "structure_from": "HSE06", "spin_orbit_shift_from": {"formation energy": "r²SCAN+SOC in our DFT code"}, "values": {"formation energy": -0.411}, "vCPU_hours": 0.12, "longest_run": "Our DFT code, r²SCAN+SOC single point with density of states (12 atoms, 144 k-points, 1,152-point k-mesh for the density of states): 28 s on 16 vCPUs (AMD EPYC)", "notes_on_the_results": {"notes": ["Its formation energy is from hcp Sc (space group P6_3/mmc, ferromagnetic in the lowest state that our search found in HSE06, unlike the real metal; the moments lower it by about 60 meV per atom) and hcp Os (space group P6_3/mmc)."]}}], "the RPA": [{"method": "RPA", "program": "VASP 6.6.1", "structure_from": "r²SCAN", "uncertainty_of_the_calculation": {"formation energy": 0.04, "cohesive energy": 0.42}, "notes": ["The RPA's orbitals, r²SCAN's and not PBEsol's, were chosen here partly because they matched measured energies and volumes slightly better, in tests that may have included this crystal."], "values": {"formation energy": -0.33, "cohesive energy": 7.43}}]}, "without_a_value": [{"methods": ["r²SCAN-L in VASP"], "why": "Our set-up doesn't run it."}, {"methods": ["OFR2 in VASP"], "why": "Our set-up doesn't run it."}, {"methods": ["AFQMC on cohesion, on r²SCAN in our DFT code"], "why": "Our set-up doesn't run it: As it's set up here, AFQMC walks closed shells at one k-point, so it takes only an insulator without moments, and this crystal isn't one."}, {"methods": ["diffusion Monte Carlo on cohesion, on r²SCAN in our DFT code"], "why": "Our set-up doesn't run it: This tool has no energy for a free atom of Os."}], "notes_on_the_results": {"notes_on_several_methods": [{"methods": ["r²SCAN", "r²SCAN, corrected for spin–orbit coupling"], "note": "Its formation energy is from hcp Sc (space group P6_3/mmc, ferromagnetic in r²SCAN, unlike the real metal; the moments lower it by about 40 meV per atom) and hcp Os (space group P6_3/mmc)."}]}}